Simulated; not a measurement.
{"formula": "CaLaYAg", "space_group": "P4mm", "property": "relaxed structure and formation energy", "method": {"name": "r²SCAN", "program": "dft", "known_error": "On alloys and other crystals with few anions or none in our tests, it missed measured formation enthalpies by 0.05 eV per atom and volumes by 1.5% on average. Its competing phases and elements may have used any of our builds. Put on one zero, their energies agreed within 0.13 meV per atom in nine of ten, but about one magnetic run in fifty ended in another state."}, "notes": ["A learned potential took the relaxation's first steps, and DFT finished it. No distortion of lower symmetry was looked for, except any that an order of spins or orbitals brings, so the crystal may be unstable against one.", "The hull is built from a list of measured and predicted phases of these elements, in the same method. Most of those were relaxed by a learned potential and then loosely by DFT, which in a few left the potential's cell as it was.", "In our tests the cohesive energies of 22 transition metals missed by 0.4 eV per atom on average, and a compound carries its elements' errors in proportion.", "The states at the Fermi level are averaged over about 0.1 eV.", "Our list of phases has no other structure of this formula, so none was compared.", "r²SCAN can give a metal moments that are too large, or that the real one lacks, and can choose the wrong order."], "caution": "Some of these results are doubtful; see the notes after them.", "structure": {"cell": {"a": 3.683, "c": 9.277}, "sites": [["Ca", "1a", 0, 0, 0], ["La", "1b", 0.5, 0.5, 0.3314], ["Y", "1a", 0, 0, 0.6129], ["Ag", "1b", 0.5, 0.5, 0.7913]], "relaxed_in": "r²SCAN", "before_relaxation": {"source": "a calculated one from the Alexandria database", "space_group": "P4mm", "cell": {"a": 3.675, "c": 9.217}, "sites": [["Ca", "1a", 0, 0, 0], ["La", "1b", 0.5, 0.5, 0.3259], ["Y", "1a", 0, 0, 0.6044], ["Ag", "1b", 0.5, 0.5, 0.7914]]}}, "values": {"formation_energy_eV_per_atom": -0.128, "energy_above_hull_meV_per_atom": 42, "cohesive_energy_eV_per_atom": 3.38, "band_gap_eV": 0.0, "states_at_fermi_level_per_eV_per_atom": 0.86, "unenhanced_sommerfeld_coefficient_mJ_per_K2_per_mol_of_atoms": 2.03, "density_g_per_cm3": 4.96, "volume_Å3_per_atom": 31.46, "magnetic_order": "ferrimagnetic", "kind_of_order_is_decided_in_this_method": false, "net_moment_μB_per_formula_unit": 0.02, "dimensions_of_bonding": 3, "is_polar": true, "nearest_neighbours_Å": {"Y–Ag": 3.09, "Ca–Ag": 3.24, "La–La": 3.68}, "neighbours": {"Ca": "4 Ag at 3.24 Å, 1 Y at 3.59 Å, 4 Ca at 3.68 Å and 4 La at 4.03 Å", "La": "4 La at 3.68 Å, 4 Y at 3.69 Å and 4 Ca at 4.03 Å", "Y": "4 Ag at 3.09 Å, 1 Ca at 3.59 Å, 4 Y at 3.68 Å and 4 La at 3.69 Å", "Ag": "4 Y at 3.09 Å and 4 Ca at 3.24 Å"}, "shortest_distances_of_other_pairs_Å": {"Ag–Ag": 3.68}, "lowest_mixture_of_other_formulas": [{"formula": "Y2Ag", "space_group": "Pnma", "share_of_atoms": 0.375, "formation_energy_eV_per_atom": -0.221, "structure_is_by_analogy": true}, {"formula": "Ca5Ag3", "space_group": "I4/mcm", "share_of_atoms": 0.25, "formation_energy_eV_per_atom": -0.257, "structure_is_from": "the Materials Project"}, {"formula": "La", "share_of_atoms": 0.25}, {"formula": "Ca3Ag", "space_group": "Pnma", "share_of_atoms": 0.125, "formation_energy_eV_per_atom": -0.178, "structure_is_by_analogy": true}], "energy_above_that_mixture_meV_per_atom": 42}, "notes_on_the_results": {"notes": ["The formation energy is relative to fcc Ca, double hcp La, hcp Y (ferromagnetic in r²SCAN, unlike the real metal; the moments lower that metal by about 40 meV per Y atom) and fcc Ag.", "The magnetic order is undecided, since a rougher run with opposed spins, which are slight within the atomic spheres, ended near or below parallel spins and wasn't followed up.", "In its magnetic order, a distortion shifts atoms by up to 0.03 Å, which is averaged out in the structure that is given."]}, "run_times": {"relaxation_and_ground_state": ["The learned potential PET-MAD, first guess at the structure, which DFT may not use (4 atoms): 17 s on 4 vCPUs (AMD EPYC).", "r²SCAN single point, 8 runs: from 8 s (4 atoms, 256 k-points, light settings) to 76 s (8 atoms, 128 k-points, spin-polarised, light settings) on 4 vCPUs (AMD EPYC), summing to 4.3 min.", "r²SCAN single point, 2 runs (spin-polarised): 55 s (8 atoms, 1,728 k-points) and 3.9 min (16 atoms, 108 k-points, light settings) on 16 vCPUs (AMD EPYC).", "r²SCAN relaxation (4 atoms, 294 k-points, spin-polarised, 5 steps): 43 s on 4 vCPUs (AMD EPYC).", "r²SCAN relaxation, 6 runs (spin-polarised): from 24 s (8 atoms, 144 k-points, 5 steps) to 7.5 min (16 atoms, 864 k-points, 2 steps) on 16 vCPUs (AMD EPYC), summing to 14 min.", "r²SCAN single point (8 atoms, 128 k-points, spin-polarised, light settings): 87 s on 4 vCPUs (AMD EPYC).", "r²SCAN single point with band energies (16 atoms, 864 k-points, bands at 99 k-points, spin-polarised): 8.5 min on 16 vCPUs (AMD EPYC).", "Together these used 7.8 vCPU-hours."]}}